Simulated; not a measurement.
{"title": "Selective deposition: MoOCl₄ [tetrachlorooxomolybdenum] on a layer of the inhibitor EtOH [ethanol] on amorphous SiO₂ with 4.1 OH per nm²", "layer": {"each_molecule_binds_by": "EtOH + OH* → C₂H₅O* + H₂O", "molecules_in_the_full_cell": 5, "molecules_per_nm2": 3.4, "note": "The layer is taken as given here, whether or not it would form and last at a process's temperature."}, "notation": "A star marks what is bound to the surface, and an inhibitor's group is written as its formula in square brackets.", "series": [{"series": "Selective deposition: MoOCl₄ [tetrachlorooxomolybdenum] on a layer of EtOH [ethanol] on each surface", "what_changes": "the surface"}, {"series": "Selective deposition: each precursor on a layer of EtOH [ethanol] on amorphous SiO₂ with 4.1 OH per nm²", "what_changes": "the precursor"}, {"series": "Selective deposition: MoOCl₄ [tetrachlorooxomolybdenum] on a layer of each inhibitor on amorphous SiO₂ with 4.1 OH per nm²", "what_changes": "the inhibitor"}], "method": {"slab": "The slab was cut from a glass that the learned potential PET-MAD-S 1.6 quenched from the melt, and that r²SCAN+rVV10 relaxed to zero stress. Its lower part is held, and the cut bonds there are capped with H or OH. That potential chose which silanols to condense, and annealed the top, and r²SCAN+rVV10 then chose among several forms. Learned potentials proposed the layer's packing. For this record DFT relaxed all but the 34 held atoms of the slab's 131 (Si₂₉C₁₀H₃₂O₆₀), in a periodic cell of 12.05 by 12.04 Å at 91° (1.45 nm²) that is 27.5 Å high. Those atoms and that height are the full layer's.", "dft": "Plane-wave PAW DFT, with a cutoff of 540 eV (around which the plane waves fade out), the Γ point alone, Gaussian smearing of 0.01 eV and a dipole correction. Each gas is one molecule in a box, at the same cutoff. Structures were converged on r²SCAN+rVV10's own forces, to 0.05 eV/Å, or at worst 0.1, unless a doubt says otherwise, by our optimiser, in which a learned potential only chooses the next point. Each energy is then a single point with a search for lower electronic states, magnetic ones included. The values in HSE06-D3(BJ), optB88-vdW, rev-vdW-DF2 and ωB97M-V are such single points on r²SCAN+rVV10's structures, and not those methods' own minima or saddles.", "search": "The structures were proposed by the potential PET-MAD (PET-MAD-S 1.6, learned from r²SCAN without spin), with D3(BJ) added. For binding, the whole precursor was dropped on the layer from up to 32 starts, and the lowest were briefly annealed with the layer. A reaction's own start counts as bound too, unless the potential's way in to it has a hump that would hinder it. A lower start behind such a hump is noted, or listed as a reaction if it binds by over 1.8 eV. Each search's energies count from the lowest, in DFT, of a few forms of the layer alone, among them any lower one that it had itself made. These reactions were searched, unless a note says otherwise: the sort that is fastest on the clean face and up to two others, at the roomiest places that the layer leaves, and the likeliest of a few sorts of attack on the inhibitor. For each, the precursor was lowered into the layer from up to 32 starts, held with its bonds half made, and annealed. The lowest structures were climbed to saddles, or scanned along those bonds. Where the top was low, the precursor was also drawn back out by stages, to look for a higher point on its way in. DFT then converged the best path's top and its products, but didn't follow the path between them. A saddle has a negative curvature in DFT along the reacting bonds, and may have soft unstable motions besides. Where none was reached, the top is a structure that springs held, without the springs' energy, which can lie above or below the true saddle. Where the way in has a top too, the values are for the one whose free energy at 500 K is estimated to be higher, and each rate takes whichever is higher by its own method and temperature. A second learned potential also annealed some of the best structures, and its structure is used where DFT found that clearly lower. A lower pose or path, or another reaction altogether, may exist.", "states": "All of these are r²SCAN+rVV10's, unless a key names another method. An atom's number is its place in the cell, and a bonded neighbour is any atom within about 1.3 times the sum of the covalent radii, which at a saddle can be a mere contact. Energies count from the surface before the step, with any arriving gas far away. A slab's gap and edges are those of the whole thin slab at its k-points, surface states and underside included, so they aren't the material's own. The dipole is the whole cell's, and is positive where its positive end is on top. The room above a site is the mean distance to the inhibitors' nearest heavy atom from points 1.5, 3 and 4.5 Å above it, each counted up to 6 Å. Positions are those of the precursor and the atoms that hold it, with the vacuum along +z.", "rates": "Rates are by transition-state theory, from each named method's energies on r²SCAN+rVV10's structures, with a value for each temperature. The spread is the range of the methods' logarithms. rev-vdW-DF2 and optB88-vdW are close kin, so their agreement shows little. Gases are ideal, with their translation, rigid rotation, symmetry number and spin. Calculated vibrations are r²SCAN+rVV10's harmonic ones, of the whole molecule and of the surface's light atoms that it engages. A small imaginary one counts as real, and any under 50 cm⁻¹ is raised to that. Vibrations from the clean face are r²SCAN+rVV10's harmonic ones for the same sort of state without the inhibitor, so they leave out any entropy that crowding takes. Estimated vibrations come from a rule of ours, which turns a gas's rigid motions into soft vibrations and is fitted to calculated ones, so their prefactors are only typical ones. On 919 calculated states, most of them outside that fit, it misses the free energy's thermal part by 12% on average (about 13-fold in a rate at 280 °C), and by far more with bulky ligands, so it's shifted to match a like calculated state where there is one. Every site is taken to cover 0.2 nm², to match the calculated one, to ignore its neighbours and to trap each molecule that strikes it while it's empty. Desorption follows from that by detailed balance. “At once” marks a constant over kT/h, about 10¹³ s⁻¹, where this theory fails and no spread is given. A reaction's rate is how fast an unreacted site is converted for good, if that were its only reaction. A product can fall back until its by-product leaves, or until a further step uses it up, which is assumed to take a second. Only the time that a site spends unreacted is counted, so a rate can exceed that step's. The rate includes the wait for a molecule, so it can't exceed the collisions, and methods that all reach that limit may still differ on the barrier. Tunnelling, other conformers and a weakly bound molecule's free gliding are left out, so the spread isn't the whole error. These are single steps on an ideal face, and not rates of growth."}, "known_errors": ["This method's transition states missed our check against measurements: r²SCAN+rVV10 put 18 of 19, mostly of small molecules on silicon and metals, lower against the gas than experiments do, and was off by 0.38 eV on average (76% of their mean size, or 3.7 decades in a rate at 250 °C), and rev-vdW-DF2 by 0.30 eV (59%). A second check judged r²SCAN+rVV10's mean errors by pass marks that we fixed beforehand. Its measurements are mostly of small molecules, and its desorptions mostly of weakly bound ones, near 200 K. The 55 free-energy barriers to desorption from metals were 22% off, mostly too high, which passes, but is no better than guessing one value for all (rev-vdW-DF2 was 30% off, mostly too low, and misses). Without Au and Ag r²SCAN+rVV10's error is 32%, which would miss. The 31 on bare oxides and graphite were 18% off, which passes (rev-vdW-DF2 was 29% off, and misses). The 20 prefactors of desorption were 1.5 decades off, mostly too high, which only just passes, but is no better than guessing one value for all. The 16 free-energy barriers to a first reaction on metals were 26% off, mostly too low, which misses (rev-vdW-DF2 was 26% off, mostly too low, and misses). The 14 free-energy barriers to a layer's decomposition on metals were 51% off, mostly too high, which misses, and is no better than guessing one value for all (rev-vdW-DF2 was 50% off, and misses). The worst was four times too high, in a perfect layer that left its fragments no free site, and 3 more layers gave no value. The 10 chances that a precursor reacts at a collision were 4.2 decades off, too high in 8, which misses, and is no better than guessing one value for all (rev-vdW-DF2 was 4.0 decades off, too high in 8, and misses). About half of those references are our estimates from the dose that saturates a face, whereas the calculation is for its best site. The 12 chances that H₂ or CH₄ reacts at a collision with a metal were 1.6 decades off, too high in 12, which passes (rev-vdW-DF2 was 1.0 decades off, too high in 10, and passes). The 43 full layers' densities were 27% off, which misses. On metals the outcome was right for 42 of 43 molecules that react on heating, and 18 of 27 that leave whole, which misses. Another 5 of its slowest cases hadn't ended. No rate was checked for a precursor of Mo, Ru or Hf, on a native oxide, or for any precursor on a layer.", "The layer is one packing in a small periodic cell, on an ideal slab, and a missing molecule repeats in every cell. A real layer has a range of gaps, and boundaries and dirt, and can spread aside to make room. A co-reactant can also change it, as by hydrolysing a silane's remaining ligands. So these numbers don't say whether a real film grows. No barrier in a layer has been checked against a measurement.", "Forty cases on layers were searched again, from another seed and with twice the effort. In r²SCAN+rVV10, 76 bound states moved by 0.06 eV on average (5% of the binding), and three were lower by 0.2 to 0.9 eV. 126 reactions' tops moved by 0.15 eV (13% of their mean distance from the gas's level): 12 were lower by 0.2 to 1.3 eV, and 14 higher by 0.2 to 1.0. So the fastest rate at 250 °C moved over a hundredfold on 17 of 75 faces. Both searches share their potentials and their rules for sites, and can miss the same path.", "Outside the rates, energies are electronic ones, extrapolated to no smearing, with no zero-point, thermal or entropy terms and no spin–orbit coupling. They hold for this slab and coverage, and the slab's size wasn't varied for this case.", "These are calculated steps on ideal slabs, and no forecast of whether or where a film grows, even where the methods agree. A rule that we built on such steps called 22 of 50 published cases of selective deposition rightly (44%), where always saying “no selectivity” gets 25.", "The SiO₂ slab isn't in its lowest form. The values here count from the slab as it was prepared, unless they say otherwise."], "doubts": ["This is one patch of 1.5 nm² of one glass, whose sites differ from each other and from other patches'. It has strained small rings, and hollows about 5 Å deep."], "on_the_full_layer": {"the_layer_alone": {"room_above_the_roomiest_site_Å": 3.9, "gap_eV": {"r²SCAN+rVV10": 5.66, "HSE06-D3(BJ)": 6.73}, "band_edges_from_the_vacuum_eV": {"r²SCAN+rVV10": {"highest_filled": -6.82, "lowest_empty": -1.16}, "HSE06-D3(BJ)": {"highest_filled": -7.67, "lowest_empty": -0.93}}, "dipole_e_Å": 0.1}, "binding": {"value": {"quantity": "adsorption energy of the whole precursor, which is negative where it binds", "eV": {"r²SCAN+rVV10": -0.65, "HSE06-D3(BJ)": -0.79, "optB88-vdW": -0.86, "rev-vdW-DF2": -0.58}, "agreement": "The slab's 4 methods with dispersion agree on the sign, and span 0.28 eV, or 43% of r²SCAN+rVV10's value."}, "held_by": "no bond or hydrogen bond, going by distances", "shortest_distances_Å": {"its Cl to the face's O": 3.08}, "height_of_its_Mo_above_the_undisturbed_layer's_highest_heavy_atom_Å": 0.2, "bader_charge_of_the_bound_molecule_e": -0.01}, "reactions": [{"sort": "exchange of its Cl with the face's O–H", "equation": "O–H* + MoOCl₄ → O–MoOCl₃* + HCl"}, {"sort": "an attack at the O that anchors the inhibitor, with a ligand going to the face's Si", "equation": "[C₂H₅O]* + MoOCl₄ → Cl* + [C₂H₅O]MoOCl₃", "outcome": "DFT converged a saddle, which in the learned potential leads from the whole precursor to the products. On the way in between the inhibitors, the potential found no hump that lay above both its own top of the reaction and a level 1.1 eV under the gas.", "doubts": ["Some of these results are doubtful; see the notes after them."], "values": [{"quantity": "energy of the saddle, from the layer and the gas apart", "eV": {"r²SCAN+rVV10": 0.5, "HSE06-D3(BJ)": 0.49, "optB88-vdW": 0.3, "rev-vdW-DF2": 0.55}, "agreement": "The slab's 4 methods with dispersion agree on the sign, and span 0.25 eV, or 50% of r²SCAN+rVV10's value."}, {"quantity": "barrier, from the bound precursor to the saddle", "eV": {"r²SCAN+rVV10": 1.14, "HSE06-D3(BJ)": 1.28, "optB88-vdW": 1.15, "rev-vdW-DF2": 1.13}, "agreement": "The slab's 4 methods with dispersion span 0.15 eV, or 13% of r²SCAN+rVV10's value."}, {"quantity": "reaction energy with all the products on the surface, from the layer and the gas apart", "eV": {"r²SCAN+rVV10": -0.45, "HSE06-D3(BJ)": -0.53, "optB88-vdW": -0.61, "rev-vdW-DF2": -0.37}, "agreement": "The slab's 4 methods with dispersion agree on the sign, and span 0.24 eV, or 53% of r²SCAN+rVV10's value."}, {"quantity": "reaction energy with its last product in the gas, from the layer and the gas apart", "eV": {"r²SCAN+rVV10": 0.06, "HSE06-D3(BJ)": 0.04, "optB88-vdW": 0.11, "rev-vdW-DF2": 0.03}, "agreement": "The slab's 4 methods with dispersion agree on the sign, and span 0.08 eV, about a value near zero."}], "states": [{"state": "the reaction's top", "energy_eV": 0.5, "lengths_Å": {"Mo132–O102": 1.95, "Cl134–Si71": 2.2, "Mo132–Cl134": 2.67, "O102–Si71": 2.32}, "height_of_its_Mo_above_the_undisturbed_layer's_highest_heavy_atom_Å": -0.2, "bonded_neighbours_Å": {"Si71": "O78 1.62, O65 1.63, O66 1.65, Cl134 2.20", "O102": "C101 1.47, Mo132 1.95", "Mo132": "O133 1.66, O102 1.95, Cl137 2.29, Cl136 2.30, Cl135 2.37, Cl134 2.67", "Cl134": "Si71 2.20, Mo132 2.67"}, "bader_charges_e": {"Si71": 3.27, "O102": -1.08, "Mo132": 2.51, "Cl134": -0.71}, "gap_eV": {"r²SCAN+rVV10": 1.42, "HSE06-D3(BJ)": 2.47}, "dipole_e_Å": -0.21}, {"state": "the products on the surface", "energy_eV": -0.45, "lengths_Å": {"Mo132–O102": 1.83, "Cl134–Si71": 2.06, "Mo132–Cl134": 3.08, "O102–Si71": 4.63}, "height_of_its_Mo_above_the_undisturbed_layer's_highest_heavy_atom_Å": 0.6, "bonded_neighbours_Å": {"Si71": "O78 1.60, O65 1.61, O66 1.63, Cl134 2.06", "O102": "C101 1.42, Mo132 1.83", "Mo132": "O133 1.66, O102 1.83, Cl137 2.31, Cl136 2.31, Cl135 2.35", "Cl134": "Si71 2.06"}, "bader_charges_e": {"Si71": 3.3, "O102": -1.02, "Mo132": 2.5, "Cl134": -0.78}, "gap_eV": {"r²SCAN+rVV10": 2.12, "HSE06-D3(BJ)": 3.13}, "dipole_e_Å": -0.55}, {"state": "the surface without what leaves", "energy_eV": 0.06, "lengths_Å": {"Cl134–Si71": 2.04}, "bonded_neighbours_Å": {"Si71": "O78 1.60, O65 1.61, O66 1.64, Cl134 2.04", "Cl134": "Si71 2.04"}, "bader_charges_e": {"Si71": 3.3, "Cl134": -0.79}, "gap_eV": {"r²SCAN+rVV10": 5.58, "HSE06-D3(BJ)": 6.63}, "dipole_e_Å": 0.09}], "positions_Å": {"the reaction's top": "O65 10.68 1.70 13.45; O66 10.58 -0.80 13.86; Si71 10.14 0.63 14.56; O78 8.68 1.27 14.80; C101 12.81 2.56 15.16; O102 11.92 1.55 15.74; Mo132 11.88 1.33 17.67; O133 12.99 2.47 18.16; Cl134 10.12 -0.33 16.54; Cl135 10.06 2.85 17.64; Cl136 13.31 -0.47 17.55; Cl137 11.01 0.53 19.64"}, "notes_on_the_results": {"doubts": ["Its saddle is so flat that the precursor's and the reacting atoms' vibrations show no unstable mode, so it may be only a shoulder."]}}], "not_searched": ["The clean face's reaction O–H* + MoOCl₄ → O–MoCl₄(OH)* wasn't searched here."], "rates": {"celsius": [250, 400, 550], "gas_pressure_Pa": 10, "log10_collisions_with_a_site_per_second": [4.2, 4.1, 4.1], "the_whole_molecule": {"vibrations": "estimated", "entropy_of_adsorption_J_per_mol_K_at_400_C_and_1_bar": -166, "desorption": {"log10_prefactor_per_second_at_400_C": 16.6, "arrhenius_activation_energy_eV_at_400_C": {"r²SCAN+rVV10": 0.5, "optB88-vdW": 0.71, "HSE06-D3(BJ)": 0.64}, "log10_rate_constant_per_second": {"r²SCAN+rVV10": [11.7, 12.8, "at once"], "rev-vdW-DF2": [12.3, "at once", "at once"], "optB88-vdW": [9.7, 11.2, 12.2], "HSE06-D3(BJ)": [10.3, 11.8, 12.6], "spread": [2.6, null, null]}}, "log10_share_of_sites_taken_if_it_did_not_react": {"r²SCAN+rVV10": [-7.5, -8.7, -9.4], "rev-vdW-DF2": [-8.2, -9.2, -9.8], "optB88-vdW": [-5.5, -7.1, -8.1], "HSE06-D3(BJ)": [-6.2, -7.7, -8.6], "spread": [2.7, 2.1, 1.7]}}, "reactions": [{"equation": "O–H* + MoOCl₄ → O–MoOCl₃* + HCl"}, {"equation": "[C₂H₅O]* + MoOCl₄ → Cl* + [C₂H₅O]MoOCl₃, where the inhibitor's group is in square brackets", "vibrations": "estimated", "over_its_transition_state_from_the_bound_molecule": {"log10_prefactor_per_second_at_400_C": 12.4, "arrhenius_activation_energy_eV_at_400_C": {"r²SCAN+rVV10": 1.14, "rev-vdW-DF2": 1.13, "optB88-vdW": 1.15, "HSE06-D3(BJ)": 1.28}, "log10_rate_constant_per_second": {"r²SCAN+rVV10": [1.4, 3.8, 5.4], "rev-vdW-DF2": [1.5, 3.9, 5.5], "optB88-vdW": [1.3, 3.7, 5.3], "HSE06-D3(BJ)": [0.1, 2.8, 4.6], "spread": [1.4, 1.1, 0.9]}}, "log10_reverse_rate_constant_per_second": {"r²SCAN+rVV10": [3.6, 5.7, 7.1], "rev-vdW-DF2": [3.8, 5.9, 7.2], "optB88-vdW": [3.9, 6.0, 7.3], "HSE06-D3(BJ)": [2.8, 5.1, 6.6], "spread": [1.1, 0.9, 0.7]}, "desorption_of_its_by_product": {"log10_rate_constant_per_second": {"r²SCAN+rVV10": ["at once", "at once", "at once"], "rev-vdW-DF2": ["at once", "at once", "at once"], "optB88-vdW": [12.7, "at once", "at once"], "HSE06-D3(BJ)": ["at once", "at once", "at once"]}}, "log10_chance_that_a_colliding_molecule_reacts_before_it_leaves": {"r²SCAN+rVV10": [-10.3, -9.0, -8.1], "rev-vdW-DF2": [-10.8, -9.4, -8.4], "optB88-vdW": [-8.4, -7.5, -6.9], "HSE06-D3(BJ)": [-10.3, -8.9, -8.1], "spread": [2.4, 1.9, 1.5]}, "log10_rate_per_site_per_second_if_it_were_the_only_reaction": {"r²SCAN+rVV10": [-6.2, -4.9, -4.0], "rev-vdW-DF2": [-6.7, -5.3, -4.4], "optB88-vdW": [-4.3, -3.4, -2.8], "HSE06-D3(BJ)": [-6.1, -4.8, -4.0], "spread": [2.4, 1.9, 1.6]}}]}}, "on_the_layer_with_one_molecule_missing": {"the_layer_alone": {"room_above_the_roomiest_site_Å": 4.5, "gap_eV": {"r²SCAN+rVV10": 5.78, "HSE06-D3(BJ)": 6.85}, "band_edges_from_the_vacuum_eV": {"r²SCAN+rVV10": {"highest_filled": -7.05, "lowest_empty": -1.27}, "HSE06-D3(BJ)": {"highest_filled": -7.89, "lowest_empty": -1.04}}, "dipole_e_Å": 0.0}, "binding": {"value": {"quantity": "adsorption energy of the whole precursor, which is negative where it binds", "eV": {"r²SCAN+rVV10": -1.0, "HSE06-D3(BJ)": -1.05, "optB88-vdW": -1.08, "rev-vdW-DF2": -0.86, "ωB97M-V": -1.05}, "agreement": "The slab's 5 methods with dispersion agree on the sign, and span 0.22 eV, or 22% of r²SCAN+rVV10's value."}, "held_by": "bonding of its Mo to the face's O", "shortest_distances_Å": {"its Mo to the face's O": 2.44}, "height_of_its_Mo_above_the_undisturbed_layer's_highest_heavy_atom_Å": 1.7, "bader_charge_of_the_bound_molecule_e": -0.05}, "reactions": [{"sort": "exchange of its Cl with the face's O–H", "equation": "O–H* + MoOCl₄ → O–MoOCl₃* + HCl"}, {"sort": "an attack at the O that anchors the inhibitor, with a ligand going to the face's Si", "equation": "[C₂H₅O]* + MoOCl₄ → Cl* + [C₂H₅O]MoOCl₃", "outcome": "DFT converged a saddle. On the way in between the inhibitors, the potential found no hump that lay above both its own top of the reaction and a level 1.1 eV under the gas.", "doubts": ["Some of these results are doubtful; see the notes after them."], "values": [{"quantity": "energy of the saddle, from the layer and the gas apart", "eV": {"r²SCAN+rVV10": 0.36, "HSE06-D3(BJ)": 0.38, "optB88-vdW": 0.29, "rev-vdW-DF2": 0.49, "ωB97M-V": 0.33}, "agreement": "The slab's 5 methods with dispersion agree on the sign, and span 0.20 eV, or 56% of r²SCAN+rVV10's value."}, {"quantity": "barrier, from the bound precursor to the saddle", "eV": {"r²SCAN+rVV10": 1.36, "HSE06-D3(BJ)": 1.43, "optB88-vdW": 1.37, "rev-vdW-DF2": 1.34, "ωB97M-V": 1.39}, "agreement": "The slab's 5 methods with dispersion span 0.09 eV, or 7% of r²SCAN+rVV10's value."}, {"quantity": "reaction energy with all the products on the surface, from the layer and the gas apart", "eV": {"r²SCAN+rVV10": -0.49, "HSE06-D3(BJ)": -0.54, "optB88-vdW": -0.54, "rev-vdW-DF2": -0.44, "ωB97M-V": -0.53}, "agreement": "The slab's 5 methods with dispersion agree on the sign, and span 0.10 eV, or 20% of r²SCAN+rVV10's value."}, {"quantity": "reaction energy with its last product in the gas, from the layer and the gas apart", "eV": {"r²SCAN+rVV10": -0.04, "HSE06-D3(BJ)": -0.05, "optB88-vdW": 0.03, "rev-vdW-DF2": -0.05, "ωB97M-V": -0.03}, "agreement": "The slab's 5 methods with dispersion lie on both sides of zero, and span 0.08 eV, about a value near zero."}], "states": [{"state": "the reaction's top", "energy_eV": 0.36, "lengths_Å": {"Mo126–O104": 2.11, "Cl128–Si71": 2.59, "Mo126–Cl128": 2.5, "O104–Si71": 1.79}, "height_of_its_Mo_above_the_undisturbed_layer's_highest_heavy_atom_Å": 0.7, "bonded_neighbours_Å": {"Si71": "O65 1.62, O78 1.63, O66 1.65, O104 1.79, Cl128 2.59", "O104": "C103 1.48, Si71 1.79, Mo126 2.11", "Mo126": "O127 1.67, O104 2.11, Cl131 2.26, Cl129 2.30, Cl130 2.33, Cl128 2.50", "Cl128": "Mo126 2.50, Si71 2.59"}, "bader_charges_e": {"Si71": 3.31, "O104": -1.28, "Mo126": 2.49, "Cl128": -0.63}, "gap_eV": {"r²SCAN+rVV10": 1.55, "HSE06-D3(BJ)": 2.55}, "dipole_e_Å": -0.17}, {"state": "the products on the surface", "energy_eV": -0.49, "lengths_Å": {"Mo126–O104": 1.83, "Cl128–Si71": 2.04, "Mo126–Cl128": 4.05, "O104–Si71": 5.77}, "height_of_its_Mo_above_the_undisturbed_layer's_highest_heavy_atom_Å": 3.0, "bonded_neighbours_Å": {"Si71": "O78 1.60, O65 1.61, O66 1.64, Cl128 2.04", "O104": "C103 1.42, Mo126 1.83", "Mo126": "O127 1.66, O104 1.83, Cl129 2.29, Cl131 2.32, Cl130 2.33", "Cl128": "Si71 2.04"}, "bader_charges_e": {"Si71": 3.3, "O104": -1.0, "Mo126": 2.48, "Cl128": -0.79}, "gap_eV": {"r²SCAN+rVV10": 2.4, "HSE06-D3(BJ)": 3.3}, "dipole_e_Å": -0.55}, {"state": "the surface without what leaves", "energy_eV": -0.04, "lengths_Å": {"Cl128–Si71": 2.04}, "bonded_neighbours_Å": {"Si71": "O78 1.60, O65 1.61, O66 1.63, Cl128 2.04", "Cl128": "Si71 2.04"}, "bader_charges_e": {"Si71": 3.3, "Cl128": -0.79}, "gap_eV": {"r²SCAN+rVV10": 5.77, "HSE06-D3(BJ)": 6.83}, "dipole_e_Å": -0.13}], "notes_on_the_results": {"doubts": ["The surface without what leaves was built afresh from the undisturbed layer, which gave a lower form than the search's own. No path to that form was searched."]}}], "not_searched": ["The clean face's reaction O–H* + MoOCl₄ → O–MoCl₄(OH)* wasn't searched here."], "rates": {"celsius": [250, 400, 550], "gas_pressure_Pa": 10, "log10_collisions_with_a_site_per_second": [4.2, 4.1, 4.1], "the_whole_molecule": {"vibrations": "estimated", "entropy_of_adsorption_J_per_mol_K_at_400_C_and_1_bar": -197, "desorption": {"log10_prefactor_per_second_at_400_C": 18.2, "arrhenius_activation_energy_eV_at_400_C": {"r²SCAN+rVV10": 1.01, "rev-vdW-DF2": 0.87, "optB88-vdW": 1.09, "HSE06-D3(BJ)": 1.06, "ωB97M-V": 1.07}, "log10_rate_constant_per_second": {"r²SCAN+rVV10": [8.4, 10.6, 12.0], "rev-vdW-DF2": [9.8, 11.7, 12.9], "optB88-vdW": [7.7, 10.0, 11.5], "HSE06-D3(BJ)": [8.0, 10.3, 11.7], "ωB97M-V": [7.9, 10.2, 11.7], "spread": [2.1, 1.7, 1.4]}}, "log10_share_of_sites_taken_if_it_did_not_react": {"r²SCAN+rVV10": [-4.2, -6.5, -7.9], "rev-vdW-DF2": [-5.6, -7.6, -8.8], "optB88-vdW": [-3.5, -5.9, -7.4], "HSE06-D3(BJ)": [-3.8, -6.2, -7.6], "ωB97M-V": [-3.8, -6.1, -7.6], "spread": [2.1, 1.7, 1.4]}}, "reactions": [{"equation": "O–H* + MoOCl₄ → O–MoOCl₃* + HCl"}, {"equation": "[C₂H₅O]* + MoOCl₄ → Cl* + [C₂H₅O]MoOCl₃, where the inhibitor's group is in square brackets", "vibrations": "estimated", "over_its_transition_state_from_the_bound_molecule": {"log10_prefactor_per_second_at_400_C": 13.2, "log10_rate_constant_per_second": {"r²SCAN+rVV10": [-0.4, 2.6, 4.5], "rev-vdW-DF2": [-0.3, 2.7, 4.6], "optB88-vdW": [-0.6, 2.5, 4.5], "HSE06-D3(BJ)": [-1.1, 2.1, 4.1], "ωB97M-V": [-0.7, 2.4, 4.4], "spread": [0.8, 0.6, 0.5]}}, "log10_rate_per_site_per_second_if_it_were_the_only_reaction": {"r²SCAN+rVV10": [-4.7, -3.9, -3.4], "rev-vdW-DF2": [-5.9, -4.9, -4.2], "optB88-vdW": [-4.0, -3.4, -3.0], "HSE06-D3(BJ)": [-4.9, -4.1, -3.5], "ωB97M-V": [-4.4, -3.7, -3.2], "spread": [1.9, 1.5, 1.2]}}]}}, "run_times": ["annealing of the layer with the learned potential PET-MAD and D3(BJ), 2 runs (125 to 131 atoms): 368 to 498 s each on 16 vCPUs (AMD EPYC, Intel Xeon).", "search for the precursor's poses on the layer with the learned potential PET-MAD and D3(BJ), 2 runs (131 to 137 atoms): 689 to 1,017 s each on 16 vCPUs (AMD EPYC, Intel Xeon).", "search for the precursor's reaction in the layer with the learned potential PET-MAD and D3(BJ), 4 runs (131 to 137 atoms): 1,864 to 2,988 s each on 16 vCPUs (AMD EPYC, Intel Xeon).", "r²SCAN+rVV10 relaxation of a molecule in the DFT code, with the learned potential PET-MAD choosing the steps, 4 runs (2 to 13 atoms): 15 to 171 s each on 8 vCPUs (AMD EPYC, Intel Xeon).", "r²SCAN+rVV10 single point of a molecule in the DFT code, with a search for lower electronic states, 4 runs (2 to 13 atoms): 16 to 165 s each on 8 vCPUs (AMD EPYC, Intel Xeon).", "r²SCAN+rVV10 relaxation, with the learned potential PET-MAD choosing the steps, 26 runs (118 to 137 atoms): 22 to 248 s each on 16 vCPUs (AMD EPYC, Intel Xeon).", "anneals by molecular dynamics, and relaxations with a learned potential, and not DFT, 6 runs (131 to 137 atoms): 113 to 269 s each on one shared H100.", "r²SCAN+rVV10 single point, with a search for lower electronic states, 17 runs (118 to 137 atoms): 45 to 294 s each on 16 vCPUs (AMD EPYC, Intel Xeon).", "r²SCAN+rVV10 search for a saddle in the DFT code, with the learned potential PET-MAD choosing the steps, 5 runs (131 to 137 atoms): 86 to 203 s each on 16 vCPUs (AMD EPYC, Intel Xeon).", "rev-vdW-DF2 single point, with a search for lower electronic states, 3 runs (118 to 131 atoms): 43 to 46 s each on 16 vCPUs (AMD EPYC).", "optB88-vdW single point, with a search for lower electronic states, 3 runs (118 to 131 atoms): 41 to 55 s each on 16 vCPUs (AMD EPYC).", "HSE06-D3(BJ) single point, with a search for lower electronic states (131 atoms): 15 s on one H200.", "rev-vdW-DF2 single point of a molecule in the DFT code, with a search for lower electronic states, 4 runs (2 to 13 atoms): 15 to 56 s each on 8 vCPUs (AMD EPYC, Intel Xeon).", "optB88-vdW single point of a molecule in the DFT code, with a search for lower electronic states, 4 runs (2 to 13 atoms): 11 to 31 s each on 8 vCPUs (AMD EPYC).", "HSE06-D3(BJ) single point of a molecule in the DFT code, with a search for lower electronic states, 2 runs (2 to 6 atoms): 14 to 29 s each on 8 vCPUs (AMD EPYC).", "HSE06-D3(BJ) single point of a molecule in the DFT code, with a search for lower electronic states, 2 runs (13 atoms): 24 to 71 s each on 16 vCPUs (AMD EPYC, Intel Xeon).", "rev-vdW-DF2 single points on 7 structures in the DFT code, with a search for lower electronic states, 2 runs (131 to 137 atoms): 456 to 493 s each on 16 vCPUs (Intel Xeon).", "optB88-vdW single points on 7 structures in the DFT code, with a search for lower electronic states, 2 runs (131 to 137 atoms): 275 to 929 s each on 16 vCPUs (AMD EPYC, Intel Xeon).", "HSE06-D3(BJ) single points on 7 structures in the DFT code, with a search for lower electronic states, 2 runs (131 to 137 atoms): 1,321 to 1,562 s each on 16 vCPUs (AMD EPYC).", "r²SCAN+rVV10 force constants by finite differences in the DFT code, 4 runs (125 to 137 atoms): 248 to 1,382 s each on 16 vCPUs (AMD EPYC, Intel Xeon).", "r²SCAN+rVV10 force constants by finite differences in the DFT code (6 atoms): 155 s on 8 vCPUs (AMD EPYC).", "HSE06-D3(BJ) single point, with a search for lower electronic states (125 atoms): 15 s on one H100.", "ωB97M-V single point, with a search for lower electronic states (125 atoms): 24 s on one H200.", "ωB97M-V single point of a molecule in the DFT code, with a search for lower electronic states, 2 runs (2 to 6 atoms): 35 to 63 s each on 8 vCPUs (AMD EPYC).", "ωB97M-V single point of a molecule in the DFT code, with a search for lower electronic states (13 atoms): 73 s on 16 vCPUs (AMD EPYC).", "ωB97M-V single points on 7 structures in the DFT code, with a search for lower electronic states (131 atoms): 4,242 s on 16 vCPUs (AMD EPYC).", "HSE06-D3(BJ) single point, with a search for lower electronic states (118 atoms): 218 s on 16 vCPUs (AMD EPYC).", "ωB97M-V single point, with a search for lower electronic states (118 atoms): 456 s on 16 vCPUs (AMD EPYC)."]}